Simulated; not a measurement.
{"material": "amorphous Al₆₁Zr₃₂Nb₇ oxide", "nominal_atomic_percent": {"Al": 22.34, "Nb": 2.56, "O": 63.37, "Zr": 11.72}, "how_its_cells_were_made": "The learned potential PET-MAD-S 1.6 cooled 6 melts of about 100 atoms (starting temperature 3500 to 4000 K) at 76 to 88 K/ps, with its pressure corrected to DFT's, to 45% of their starting temperature, and then to 300 K in a few ps. VASP, in r²SCAN+rVV10 without spin, then relaxed each glass's atoms and volume at 0 K. Springs kept the hot anions from pairing. So fast a quench leaves more disorder than a real glass has, and the composition may really crystallise or unmix.", "cell": "Number 1 of 6. One cell's values scatter about the glass's.", "atoms_in_the_cell": {"Al": 22, "Nb": 2, "O": 62, "Zr": 12}, "structure": {"method": "A learned potential's quench, last relaxed in r²SCAN+rVV10 by our DFT code.", "cubic_cell_side_angstrom": 10.432, "positions_angstrom": {"Al": [[6.91, 6.73, 0.29], [0.95, 0.6, 10.03], [7.73, 8.49, 8.17], [2.8, 6.96, 6.08], [3.0, 7.13, 3.21], [4.07, 10.37, 10.33], [4.81, 4.86, 7.14], [2.69, 9.75, 2.09], [10.01, 6.69, 7.44], [1.9, 6.17, 8.65], [7.94, 5.5, 5.49], [4.14, 5.61, 9.87], [9.53, 5.41, 9.98], [1.01, 7.28, 0.56], [8.92, 2.62, 0.41], [10.36, 3.66, 5.01], [1.75, 3.56, 10.27], [4.77, 7.81, 8.21], [5.82, 0.15, 8.29], [0.08, 9.1, 2.62], [0.13, 4.39, 2.03], [0.17, 6.52, 4.37]], "Nb": [[8.53, 3.23, 7.68], [7.16, 3.58, 2.67]], "O": [[9.55, 6.29, 5.74], [3.77, 6.24, 8.09], [5.31, 4.43, 8.84], [4.41, 9.87, 1.6], [6.97, 2.43, 7.03], [7.48, 10.18, 8.8], [6.63, 9.68, 4.01], [3.02, 9.75, 3.98], [1.94, 4.42, 8.7], [0.22, 6.68, 9.26], [1.69, 0.92, 6.52], [9.27, 8.32, 7.36], [4.86, 0.96, 4.22], [1.15, 0.09, 2.56], [1.19, 3.84, 6.15], [9.05, 3.42, 2.05], [8.0, 7.89, 9.84], [5.35, 6.89, 9.92], [2.65, 2.52, 3.88], [0.21, 4.86, 3.74], [1.37, 6.8, 7.1], [5.89, 4.31, 1.51], [10.25, 3.75, 10.24], [5.07, 1.25, 9.53], [4.08, 3.18, 6.76], [1.61, 3.53, 1.62], [9.79, 1.08, 0.33], [7.76, 2.92, 9.47], [2.37, 10.25, 0.31], [2.02, 8.03, 2.05], [10.27, 2.04, 4.35], [4.61, 9.38, 9.0], [7.2, 1.99, 3.87], [4.66, 2.03, 1.58], [5.3, 0.42, 6.64], [6.29, 8.01, 7.4], [3.77, 8.35, 6.59], [1.85, 7.02, 4.55], [9.07, 5.16, 8.11], [3.7, 5.57, 2.83], [8.79, 3.87, 5.79], [1.84, 2.0, 9.4], [9.76, 7.65, 3.36], [0.1, 5.9, 1.18], [7.07, 7.05, 4.81], [3.98, 5.68, 5.69], [3.62, 4.06, 0.25], [6.65, 6.98, 2.04], [7.2, 1.99, 1.23], [4.52, 7.69, 3.95], [6.98, 9.63, 1.28], [7.65, 4.98, 3.75], [0.22, 9.97, 8.89], [8.93, 9.93, 2.69], [0.09, 9.92, 4.93], [9.91, 2.03, 7.64], [2.56, 6.64, 10.23], [7.94, 5.35, 0.22], [10.3, 8.67, 0.87], [8.4, 0.27, 6.19], [6.32, 4.95, 6.13], [5.31, 3.7, 3.9]], "Zr": [[5.72, 3.05, 10.28], [10.18, 10.29, 7.0], [2.12, 2.75, 7.39], [5.55, 2.29, 5.57], [7.66, 8.12, 3.2], [1.7, 0.88, 4.43], [5.95, 0.59, 2.38], [3.59, 3.55, 2.44], [8.62, 9.75, 0.22], [4.76, 9.47, 5.11], [8.79, 0.66, 4.36], [5.42, 5.84, 4.24]]}}, "density": {"method": "The volume that VASP's r²SCAN+rVV10 gave after the learned potential's quench.", "known_error": "It was 4% from the measured density (root mean square) in 45 oxide glasses and dense films.", "g_per_cm3": 4.19}, "thermal_conductivity": {"method": "Calculated by the harmonic theory of Allen and Feldman, in r²SCAN+rVV10 without spin, by our plane-wave PAW DFT code. That relaxed the cell's atoms again at its volume, to 0.003 eV/Å, and found its force constants by perturbation theory, at 500 eV and Γ. They were interpolated to 4×4×4 wavevectors, with the long-ranged forces of the Born charges. A mode's diffusivity sums its couplings to the others by the heat flux, and we gave that sum's delta function a Gaussian's standard deviation of 1.4 meV, which is four spacings of the lower half of the modes. The modes have Bose–Einstein statistics, and the structure is frozen at every temperature. Anharmonicity, the long free paths of sound waves, any electrons' heat and a film's interfaces are left out.", "known_error": "It usually reads low, and it failed its check on films. For about 55 bulk oxide glasses at room temperature, it gave a median 0.8 of the measured value, and 0.65 to 1.1 for eight in ten. About a quarter of those were measured as diffusivities, which we multiplied by our own heat capacities. For 19 oxide and nitride films the median was 0.8 too, but that range was 0.5 to 1.6, and it predicted the changes between one laboratory's films no better than assuming none. In–Zn and In–Ga–Zn oxides read 0.45 to 0.75, and no oxide of Hf or Zr could be checked. Other temperatures are nearly unchecked, and the cold values can be much lower still, as Si₃N₄'s was at 100 K.", "cautions": ["Some of these results are doubtful; see the notes after them."], "at_300_k_w_per_m_k": 1.16, "along_x_y_and_z_at_300_k_w_per_m_k": [1.18, 1.08, 1.2], "by_temperature_w_per_m_k": {"100 K": 0.491, "150 K": 0.734, "200 K": 0.919, "250 K": 1.06, "300 K": 1.16, "400 K": 1.29, "500 K": 1.36, "600 K": 1.4}, "notes_on_the_results": {"cautions": ["In this cell, some interpolated modes away from Γ are imaginary, and are left out."]}}, "dielectric_response": {"method": "Perturbation theory in r²SCAN+rVV10 by our DFT code, on a shifted 2×2×2 mesh, with the ions' part from the harmonic modes at Γ. One soft mode can dominate that part in a cell.", "known_error": "These weren't themselves checked against measurements. In 356 oxide cells both constants were a median 2% above those of a method in VASP, whose static constant erred by about 25% against measured oxides. That one was 1.6 to 1.8 times too high for five of nine films with much La or Zr, and only 0.4 to 0.6 of the four highest measured constants, those of Nb₂O₅, SrTa₂O₆, LaLuO₃ and a bismuth borate.", "electronic_dielectric_constant": 3.63, "static_dielectric_constant": 15.0, "mean_born_charges_e": {"Al": 2.96, "Nb": 5.32, "O": -2.14, "Zr": 4.74}}, "run_times": ["r²SCAN+rVV10 relaxation, perturbation theory with a field and Allen–Feldman sums in our DFT code (98 atoms): 243 s on 16 vCPUs (AMD EPYC)."]}